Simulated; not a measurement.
{"formula": "Tl3Bi2PuSe6", "space_group": "C2/m", "property": "band gap", "method": {"name": "HSE06, without phonons or spin–orbit coupling", "program": "dft", "known_error": "We have no test on such magnets, and in our tests on four magnetic dioxides of actinides HSE06 missed the measured gap by 0.3 eV on average."}, "notes": ["Whether the gap is direct is judged in the zone of the magnetic cell, which is twice as large as the crystal's primitive cell and folds its bands.", "Spin–orbit coupling, which is left out, may narrow or close this gap.", "In our tests on 266 insulators with bismuth, it took 0.45 eV off the gap in the median, and up to 1.7.", "HSE06 with spin–orbit coupling isn't set up here for magnets.", "The remaining notes are on the crystal's structure and ground state.", "A partly filled 5f shell has several states in r²SCAN, and a calculation can end in one that is up to 0.1 eV per atom above the lowest, with another gap and another ranking of the magnetic orders.", "r²SCAN puts the filled 5f levels of plutonium too high and the empty ones too low, so the real gap may be much wider than r²SCAN's.", "The ground state's band edges weren't searched for again with spin–orbit coupling, so its gap with that may be too wide. The ground state's two gaps alone don't show whether spin–orbit coupling has inverted the bands.", "r²SCAN+rVV10 can choose the wrong magnetic order, or give one to a crystal that really has none."], "caution": "The crystal's structure or ground state is in some doubt; see the notes after the results.", "values": {"band_gap_eV": 1.19, "gap_type": "indirect", "least_direct_gap_eV": 1.64, "band_gap_with_spin_orbit_eV": null}, "structure": {"cell": {"a": 7.385, "b": 12.749, "c": 7.956, "beta": 108.03}, "sites": [["Tl", "2a", 0, 0, 0], ["Tl", "4g", 0, 0.3334, 0], ["Bi", "4h", 0, 0.1668, 0.5], ["Pu", "2d", 0, 0.5, 0.5], ["Se", "4i", 0.2391, 0, 0.7155], ["Se", "8j", 0.2376, 0.3346, 0.7146]], "relaxed_in": "r²SCAN+rVV10", "starting_structure": "a calculated one from the Alexandria database"}, "ground_state": {"method": "r²SCAN+rVV10", "program": "dft", "energy_above_hull_meV_per_atom": 2, "band_gap_eV": 0.79, "band_gap_with_spin_orbit_eV": 0.27, "magnetic_order": "antiferromagnetic", "kind_of_order_is_decided_in_this_method": false}, "notes_on_the_results": {"notes": ["The remaining notes are on the crystal's structure and ground state.", "The ground state's moments on plutonium are the spins alone, without the orbital moments that spin–orbit coupling brings. The real moments on plutonium, and their order, may be quite different, or they may vanish.", "The magnetic order is undecided, since the lowest states are too close to rank with confidence. The spins lie 7.4 Å or more apart and hardly couple, so they would be paramagnetic at all but the lowest temperatures.", "A run with spin–orbit coupling can settle in several states, so it was started both afresh and from the saved density of a run without the coupling. The two ended 4 meV per Pu atom apart, which is too close to rank. The values with the coupling are those of the start from the density, and the fresh start had a gap of 0.19 eV. These starts can't rule out a still lower state. Each run that read the density was on the DFT code, and its time includes a repeat of the run that saved it."]}, "run_times": {"this_property": ["HSE06 single point with band energies, 2 runs (24 atoms, 12 k-points, bands at 7 k-points, spin-polarised): 20 to 21 min each on 32 vCPUs (Intel Xeon).", "PBEsol+U single point, 2 runs (24 atoms, 4 k-points, spin-polarised): 51 to 81 s each on 4 vCPUs (Intel Xeon).", "PBEsol+U search for the lowest filling of the orbitals (24 atoms, 4 k-points, spin-polarised, light settings): 3.5 min on 4 vCPUs (Intel Xeon).", "Together these used 22 vCPU-hours."]}}